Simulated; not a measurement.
{"formula": "YCuAl2", "space_group": "R-3m", "property": "plasma frequency and Fermi velocity", "method": {"name": "r²SCAN", "program": "The DFT code and BoltzTraP2 26.3.1", "known_error": "In our tests on 28 metals, its plasma frequencies missed the measured ones by 13% in the median and were mostly too high, most of all in the magnets Fe and FeSn, at 1.7 and 2.6 times the measured."}, "notes": ["BoltzTraP2 interpolated the bands from 826 irreducible k-points. The sums over the Fermi surface are at 300 K, without spin–orbit coupling. The plasma frequency is Drude's, unscreened. All electrons are taken to have one mean free path λ, which isn't calculated. Correlations that make electrons heavier are left out."], "values": {"plasma_frequency_eV": 3.57, "rms_fermi_velocity_1e5_m_per_s": 3.96, "resistivity_times_mean_free_path_1e-16_ohm_m2": 17.0, "lowest_plasma_frequency_eV": 2.69, "highest_plasma_frequency_eV": 3.94, "resistivity_times_mean_free_path_along_best_axis_1e-16_ohm_m2": 14.6, "resistivity_times_mean_free_path_along_worst_axis_1e-16_ohm_m2": 25.2}, "structure": {"cell": {"a": 5.445, "c": 25.109}, "sites": [["Y", "3a", 0, 0, 0], ["Y", "6c", 0, 0, 0.1423], ["Cu", "3b", 0, 0, 0.5], ["Cu", "6c", 0, 0, 0.3346], ["Al", "18h", 0.166, 0.834, 0.253]], "relaxed_in": "r²SCAN", "starting_structure": "a calculated one from the Alexandria database"}, "ground_state": {"method": "r²SCAN", "program": "dft", "energy_above_hull_meV_per_atom": 18, "magnetic_order": "none"}, "notes_on_the_results": {"notes": ["The plasma frequency is 3.94 eV in the ab plane and 2.69 along c, with a root mean square of 3.57. On their own k-mesh, these sums have 0.56 states per eV and atom at the Fermi level.", "The resistivity times λ is 14.6 × 10⁻¹⁶ Ω m² in the ab plane and 25.2 along c, with a harmonic mean of 17.0."]}, "run_times": {"this_property": ["r²SCAN single point with band energies (12 atoms, 196 k-points, bands at 48 k-points): 14 s on 4 vCPUs (Intel Xeon).", "r²SCAN single point with band energies, 7 runs (12 atoms, 196 k-points): from 8 s (bands at 290 k-points) to 22 s (bands at 320 k-points) on 16 vCPUs (AMD EPYC), summing to 94 s.", "BoltzTraP2, band interpolation and Boltzmann transport, 4 runs (12 atoms): from 4 s (6 bands, 48 irreducible k-points) to 9 s (6 bands, 826 irreducible k-points) on 4 vCPUs (AMD EPYC), summing to 22 s.", "Together these used 27 vCPU-minutes."]}}